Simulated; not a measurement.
{"formula": "BaIrO3", "space_group": "Pm-3m", "property": "relaxed structure and ground state", "method": {"name": "rVV10", "program": "VASP 6.6.1", "in_general": "The crystal is relaxed with density functional theory in VASP, a plane-wave PAW code, using rVV10, a nonlocal van der Waals functional, with spin. DFT starts from a learned potential's guess (PET-MAD or PET-OMat) where that lies near the starting structure, and from the starting structure too where the guess goes far. A few collinear magnetic orders are tried wherever a moment survives, and the relaxation keeps the starting symmetry unless such an order lowers it. All this is at 0 K, for perfectly ordered crystals, without zero-point energy, spin–orbit coupling or a Hubbard U. VASP gives the energies, forces and stresses, and our own optimiser moves the atoms and the cell, with the stress corrected for the finite cutoff."}, "values": {"volume_Å3_per_atom": 13.64, "density_g_per_cm3": 9.19, "formation_energy_eV_per_atom": -1.728, "band_gap_eV": 0.0, "magnetic_order": "none"}, "structure": {"cell": {"a": 4.086}, "sites": [["Ba", "1a", 0, 0, 0], ["Ir", "1b", 0.5, 0.5, 0.5], ["O", "3c", 0, 0.5, 0.5]], "relaxed_in": "rVV10", "starting_structure": "a calculated one from the Materials Project", "before_relaxation": {"space_group": "Pm-3m", "cell": {"a": 4.077}, "sites": [["Ba", "1a", 0, 0, 0], ["Ir", "1b", 0.5, 0.5, 0.5], ["O", "3c", 0, 0.5, 0.5]]}}, "notes_on_the_results": {"notes": ["Relaxed BaIrO₃: space group Pm-3m, 5 atoms in the primitive cell, 13.64 Å³ per atom, 9.19 g/cm³", "Neighbours: Ba has 12 O at 2.89 Å [BaO₁₂ cuboctahedron]. Ir has 6 O at 2.04 Å [IrO₆ octahedron]. O has 2 Ir at 2.04 Å (180° apart) and 4 Ba at 2.89 Å. The shortest Ba–Ir distance is 3.54 Å.", "Formation energy: −1.728 eV per atom, from bcc Ba (space group Im-3m), fcc Ir (space group Fm-3m) and O₂ molecules.", "Magnetism: no moments.", "This is the lowest state found from five collinear starts. On the structure relaxed from parallel spins, rougher runs with fewer k-points give the states these energies in meV per Ir: parallel (0.5 μB on Ir), −5.0; no moments, 0. With each relaxed and with the full k-points, the lowest of them loses its moments.", "Band gap (rVV10): none, so it is a metal. The density of states at the Fermi level, averaged over about 0.1 eV, is 0.91 per eV per atom."]}, "run_times": {"this_calculation": ["The learned potential PET-MAD, first guess at the structure, which DFT may not use (5 atoms): 11 s on 4 vCPUs (AMD EPYC).", "VASP, rVV10 single point, 7 runs: from 16 s (5 atoms, 5×5×5 k-mesh, spin-polarised, light settings) to 3.0 min (10 atoms, 128 k-points, spin-polarised, light settings) on 16 vCPUs, summing to 8.7 min.", "The learned potential PET-OMat, finite-difference Hessian to precondition DFT's relaxation, 4 runs (5 atoms): 8 to 9 s each on 4 vCPUs (AMD EPYC), summing to 34 s.", "VASP, rVV10 relaxation, 4 runs (5 atoms, 250 k-points, spin-polarised, 3 steps): 87 s to 2.0 min each on 16 vCPUs, summing to 7.0 min.", "VASP, rVV10 single point with band energies (5 atoms, 686 k-points, bands at 78 k-points): 49 s on 16 vCPUs (Intel Xeon).", "Together these used 4.5 vCPU-hours."]}}